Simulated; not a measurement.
{"formula": "Sr2Zr3O8", "space_group": "C2/m", "property": "point defect", "of": {"defect": "Li on Sr's site"}, "method": {"name": "r²SCAN supercell at one k-point, searched from several starting structures in PBEsol, corrected for its size, and set against HSE06's band edges", "program": "VASP 6.6.1, with our DFT code for the band edges and the permittivity, and pydefect 0.10.1 for the correction", "known_error": "Twenty-four acceptors' levels were 0.26 eV from measured ones on average, and mostly too deep, and localised holes were up to 0.8 eV too deep; formation energies were 0.5 eV off for Schottky and Frenkel pairs, nearly all in halides, and a like calculation of neutral oxygen vacancies was 0.8 eV off."}, "notes": ["Charges from +3 to −1 were calculated, in a supercell of 65 atoms whose images lie 10.0 Å apart. There, at one mean-value k-point, away from Γ, VASP relaxed 16 defect structures with PBEsol, and then, with r²SCAN, the best at each charge that the defect held. A relaxation stops, often at its first step in the second functional, once it is predicted to gain under 4 meV more in the first or 8 meV in the second, and that gain is counted. One that runs out of steps may have up to 50 meV left. The size correction (after Kumagai and Oba) uses a static permittivity of 9.8 to 19.8 by axis.", "This Li has no valence electron left to give once the defect's charge is −1, so at +1 the further holes are on the host's atoms. Only the nearest neighbours are listed, so longer bonds may be left out. HSE06 often makes so wide a gap too narrow, by a few tenths of an eV or, in the widest, by over 2 eV, so levels may lie further from one edge or both than is given, and one just inside the true gap may be missed. The edges' error also passes into the formation energies of charged states, and of those with a shallow or localised carrier.", "The remaining notes are on the crystal's structure and ground state.", "The gap in r²SCAN is typically 20 to 30% too narrow, by our tests."], "caution": "Some of these results are doubtful; see the notes after them.", "values": {"host_band_gap_eV": 5.5, "stable_charges": [1, 0, -1], "further_charges_may_be_stable": true, "transition_levels": [{"charges": "+1/0", "above_valence_band_eV": null, "below_conduction_band_eV": null}, {"charges": "0/-1", "above_valence_band_eV": 1.19, "below_conduction_band_eV": 4.31, "kind": "hole localised at the defect"}], "formation_energy_with_fermi_level_at_valence_band_top_eV": {"+1": 1.87, "0": 2.37, "-1": 3.56}, "formation_energy_with_fermi_level_in_mid_gap_eV": 0.81, "growth_for_these_energies": {"favours_the_defect": "most", "chemical_potentials_from_elements_at_0_K_eV": {"Li": -2.7, "Sr": -5.61}, "in_equilibrium_with": ["the phases into which the crystal would decompose, in its place", "O₂ gas at 1000 K and 1 bar", "solid SrZrO₃ from the Materials Project", "solid Sr₂Zr₇O₁₆ from the Materials Project", "solid Li₂ZrO₃ from the Materials Project"]}, "unpaired_electrons": {"+1": 0, "0": 1, "-1": 0}, "capture_of_a_carrier": {"charge_before": 0, "captures": "electron", "zero_phonon_line_eV": 4.31, "relaxation_energy_eV": 1.43, "mean_phonon_energy_meV": 49, "huang_rhys_factor": 29.0, "classical_barrier_to_nonradiative_capture_eV": 1.44, "emission_peak_if_radiative_eV": 2.88, "emission_width_at_300_K_eV": 0.73}}, "structure": {"cell": {"a": 11.857, "b": 6.581, "c": 5.492, "beta": 110.93}, "sites": [["Sr", "4i", 0.2801, 0, 0.842], ["Zr", "2a", 0, 0, 0], ["Zr", "4h", 0, 0.2631, 0.5], ["O", "4i", 0.0966, 0, 0.4079], ["O", "4i", 0.3972, 0, 0.5465], ["O", "8j", 0.1037, 0.2163, 0.8916]], "relaxed_in": "r²SCAN", "starting_structure": "a guess, made by putting other elements into a structure that a learned potential had relaxed, and scaling its cell"}, "ground_state": {"method": "r²SCAN", "program": "our DFT code", "energy_above_hull_meV_per_atom": 62, "magnetic_order": "none"}, "notes_on_the_results": {"notes": ["Aligned by the mean electrostatic potential, HSE06's valence-band top lies 0.73 eV below r²SCAN's, and its conduction-band bottom 0.35 eV above r²SCAN's, whose gap is 4.42 eV with the supercell's settings. Unless it is said below, a deep level stays put while those edges move, so its depth changes by that edge's shift.", "The level (+1/0) isn't settled, since if the localised hole comes out too deep, it comes out too near the valence band. The crossing (+1/−1) doesn't depend on that, and lies 0.84 eV above the valence-band top. At the level (0/−1) the hole is localised on a single O (one with 1 Sr and 2 Zr neighbours). Its energy is taken from the orbital that it empties, in the distorted cell with that orbital filled, since r²SCAN would spread it out, and moves with the valence-band top from r²SCAN to HSE06.", "At a charge of −1, it has 3 O at 2.00 to 2.04 Å, where Sr had 6 O at 2.47 to 2.62 Å (of which 3 O are now 3.50 to 3.65 Å away), and lies 1.0 Å off the site. At a charge of +1, it has 4 O at 1.89 to 2.58 Å, where Sr had 6 O at 2.47 to 2.62 Å (of which 2 O are now 3.08 to 3.20 Å away), and lies 0.6 Å off the site, and one O atom has moved 1.4 Å off its site, and two O have formed a bond of 1.51 Å. At a charge of 0 the defect has the localised hole. 79% of its orbital is on one O. The O's 2 bonds to Zr, of 2.04 Å, lengthen by 0.19 Å, and its bond to Sr, of 2.41 Å, lengthens by 0.05 Å.", "These energies put the crystal 62 meV per atom above its competing phases of other formulas, so it is taken as level with them, which narrows the chemical potentials' range or fixes them.", "At a charge of 0 the defect can capture an electron from the conduction-band bottom, which frees 4.31 eV. The atoms then move, by 3.0 amu^½ Å in mass-weighted distance, and give 1.43 eV to phonons, so the emission peaks at 2.88 eV. Of that relaxation, 0.41 eV is the correction for the cell's size, mostly for the ions' polarisation beyond it. The motion and its forces are only those within the cell. By the forces that set off that motion, the phonons' mean energy is 49 meV, and so the Huang–Rhys factor is 29. That makes the band 0.63 eV wide at half its height in the cold, and 0.73 eV at 300 K. The two states' parabolas cross 1.4 eV up, which is the classical barrier to capture without light. Any error in HSE06's gap passes into these energies. Stiff modes rule the phonons' mean energy, so the Huang–Rhys factor is a lower bound. The electron is taken from its band's edge, though by this method it first traps itself in this crystal, by 0.35 eV, which would lower the zero-phonon line by as much. In our tests in GaN, this method's emission peaks were 0.15 to 0.9 eV too low.", "These further numbers aren't settled. States at a charge of +3 and +2 aren't counted, since this method can't put a further, loosely held hole on the same footing as the trapped first one. If they are counted, then by r²SCAN's own states, at +3, +2, +1 and −1, without the trapped one, (+3/+2) lies 0.54 eV above the valence-band top, and (+2/+1) lies 0.77 eV above the valence-band top.", "By this method a hole also traps itself in the perfect crystal, by 0.77 eV, so no more than the rest of its depth binds it to the defect.", "These numbers aren't settled, and are only for information. Counted from the valence-band top, the runs put the level (+1/0) at 0.49 eV.", "O₂ is taken as no richer than at 1000 K and 1 bar, and all else is at 0 K. With the Fermi level less than 1.95 eV below the conduction-band bottom its energy is below zero, so it would form until it had pushed the Fermi level back. No growth is in equilibrium with so unstable a crystal. Its own atoms' chemical potentials are on average 0.06 eV higher than those that are used, and one element's may be many times that, which would shift the formation energies, but not the levels."]}, "run_times": {"this_property": ["Our DFT code, r²SCAN single point (13 atoms, 48 k-points): 6 s on 4 vCPUs (AMD EPYC).", "Our DFT code, HSE06 single point with band energies (13 atoms, 30 k-points, bands at 6 k-points): 82 s on 16 vCPUs (AMD EPYC).", "Our DFT code, r²SCAN single point with band energies (13 atoms, 100 k-points, bands at 4 k-points): 10 s on 4 vCPUs (AMD EPYC).", "Our DFT code, r²SCAN DFPT Γ-point phonons, permittivity and Born charges with their ground state (13 atoms, 48 k-points, further k-points of its own for the field's response): 20 s on 16 vCPUs (AMD EPYC).", "pydefect, finite-size charge corrections, 25 runs: 2 to 3 s each on 4 vCPUs (AMD EPYC), summing to 58 s.", "Its runs, timed or not, include those on the perfect crystal, and any on an element, but not those behind its hull of competing phases."]}}